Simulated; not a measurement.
{"formula": "AlPSe3S", "space_group": "P1", "property": "effective masses", "method": {"name": "r²SCAN+rVV10 without spin–orbit coupling or phonons, as the bare bands' conductivity masses, averaged over each edge's carriers at 300 K", "program": "The DFT code and BoltzTraP2 26.3.1", "known_error": "In our tests against HSE06 with spin–orbit coupling, r²SCAN's mean masses were 8% off for the electrons of 12 semiconductors and 13% off for the holes of nine, which were mostly too light."}, "notes": ["A carrier's mass is the harmonic mean over directions.", "The distance to the next band is the least at one k-point, among the states within 0.1 eV of the edge.", "Coordinates of k are in the reciprocal axes of the conventional cell.", "The remaining notes are on the crystal's structure and ground state.", "The gap in r²SCAN+rVV10 is typically 20 to 30% too narrow, by our tests."], "structure": {"cell": {"a": 5.702, "b": 5.777, "c": 6.046, "alpha": 61.62, "beta": 62.71, "gamma": 89.98}, "sites": [["Al", "1a", 0, 0, 0], ["P", "1a", 0.7586, 0.2483, 0.5092], ["Se", "1a", 0.1214, 0.15, 0.2512], ["Se", "1a", 0.4078, 0.8831, 0.7613], ["Se", "1a", 0.6384, 0.5947, 0.2528], ["S", "1a", 0.8548, 0.3444, 0.7506]], "relaxed_in": "r²SCAN+rVV10", "starting_structure": "a calculated one from the Open Quantum Materials Database"}, "values": {"electron_mass_mₑ": 0.66, "electron_masses_by_direction_mₑ": {"at 12° from the normal to the ab plane": 0.5, "at 20° from a": 0.76, "at 20° from b": 0.81}, "electron_density_of_states_mass_mₑ": 0.66, "effective_density_of_conduction_states_at_300_K_per_cm3": 1.3e+19, "conduction_bottom_at": "zone-boundary point k = (0, 0, 0.5)", "distance_to_the_next_conduction_band_eV": 1.45, "hole_mass_mₑ": 1.0, "hole_masses_by_direction_mₑ": {"at 30° from c": 0.85, "at 26° from the normal to the ac plane": 0.97, "at 39° from b": 1.4}, "hole_density_of_states_mass_mₑ": 1.2, "effective_density_of_valence_states_at_300_K_per_cm3": 3.4e+19, "valence_top_at": "zone-boundary point k = (0.5, 0.5, 0.5)", "distance_to_the_next_valence_band_eV": 0.48}, "ground_state": {"method": "r²SCAN+rVV10", "program": "dft", "energy_above_hull_meV_per_atom": 10, "magnetic_order": "none"}, "run_times": {"this_property": ["r²SCAN+rVV10 single point with band energies, 5 runs (6 atoms, 4×4×4 k-mesh): from 8 s (bands at 197 k-points) to 19 s (bands at 320 k-points) on 16 vCPUs, summing to 82 s.", "BoltzTraP2, band interpolation and Boltzmann transport (6 atoms, 3 bands, 704 irreducible k-points): 17 s on 4 vCPUs (Intel Xeon).", "Together these used 23 vCPU-minutes."]}}